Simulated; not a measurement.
{"formula": "PtAg2Au9", "space_group": "P4/mmm", "property": "Mössbauer parameters", "of": {"nucleus": "197Au"}, "method": {"name": "r²SCAN", "program": "dft", "known_error": "Those of linear gold(I) were 11 to 38% too small, and those of square-planar gold(III) up to 1.9 mm/s off, most of all where the measured one is near zero."}, "notes": ["Spin–orbit coupling is left out, which can move the gradients at and beside Pt and Au. In our tests it moved some heavy elements' by next to nothing, and Bi's in Bi₂Se₃ by over half.", "Where the asymmetry is near 1, the signs and Vzz's axis say little."], "caution": "Some of these results are doubtful; see the notes after them.", "values": {"sites": {"Au1": {"isomer_shift_mm_per_s": null, "quadrupole_splitting_mm_per_s": 0.69, "Vzz_1e21_V_per_m2": 6.47, "asymmetry": 0, "Vzz_axis": "along c"}, "Au2": {"isomer_shift_mm_per_s": null, "quadrupole_splitting_mm_per_s": -0.41, "Vzz_1e21_V_per_m2": -3.87, "asymmetry": 0.11, "Vzz_axis": "at right angles to c"}, "Au3": {"isomer_shift_mm_per_s": null, "quadrupole_splitting_mm_per_s": -0.36, "Vzz_1e21_V_per_m2": -3.41, "asymmetry": 0, "Vzz_axis": "along c"}, "Au4": {"isomer_shift_mm_per_s": null, "quadrupole_splitting_mm_per_s": 0.24, "Vzz_1e21_V_per_m2": 1.94, "asymmetry": 0.96, "Vzz_axis": "at right angles to c"}}}, "structure": {"cell": {"a": 4.11, "c": 12.266}, "sites": [["Pt", "1a", 0, 0, 0], ["Ag", "2g", 0, 0, 0.3309], ["Au", "1c", 0.5, 0.5, 0], ["Au", "2e", 0, 0.5, 0.5], ["Au", "2h", 0.5, 0.5, 0.3318], ["Au", "4i", 0, 0.5, 0.1638]], "relaxed_in": "r²SCAN", "starting_structure": "a calculated one from the Alexandria database"}, "ground_state": {"method": "r²SCAN", "program": "dft", "energy_above_hull_meV_per_atom": 9, "magnetic_order": "none"}, "notes_on_the_results": {"notes": ["The parameters are for atoms at rest. Velocities are for the γ ray of 77.3 keV. The splitting has the sign of eQVzz, for the ground level's tabulated quadrupole moment Q of +547 mb (Stone, IAEA, INDC(NDS)-0833, 2021). A site's number counts its element's sites in the structure's order.", "At Au1 the isomer shift comes out as −0.82 mm/s.", "At Au2 the isomer shift comes out as −0.20 mm/s.", "At Au2, a coarser mesh of k-points changes the quadrupole splitting by 0.05 mm/s.", "At Au3 the isomer shift comes out as −0.16 mm/s.", "At Au4 the isomer shift comes out as −0.50 mm/s.", "At Au4, a coarser mesh of k-points changes the quadrupole splitting by 0.01 mm/s.", "By Löwdin's projections in the DFT code, Au1's d orbitals hold 9.74 electrons, and dxy + dx²−y² − (dxz + dyz)/2 − dz² is −0.01, with z along the axis of Vzz; Au2's d orbitals hold 9.79 electrons, and dxy + dx²−y² − (dxz + dyz)/2 − dz² is +0.01, with z along the axis of Vzz; Au3's d orbitals hold 9.79 electrons, and dxy + dx²−y² − (dxz + dyz)/2 − dz² is +0.01, with z along the axis of Vzz. These counts move charge from anions to cations, so they compare only between sites with like neighbours, and to about 0.03 electron. A positive imbalance makes Vzz more positive, but uneven p orbitals, which aren't counted, often outweigh it.", "The isomer shift is against a source in Pt, from the density at the nucleus by a straight line that is fitted to the measured shifts of 12 sites. It misses those by nearly a fifth of their range, so the shift isn't given as a value."]}, "run_times": {"this_property": ["r²SCAN single point with electric field gradients (12 atoms, 968 k-points): 2.0 min on 4 vCPUs (Intel Xeon).", "r²SCAN single point with electric field gradients on a coarser k-mesh as a check (12 atoms, 432 k-points): 43 s on 4 vCPUs (Intel Xeon).", "r²SCAN single point (12 atoms, 432 k-points): 70 s on 4 vCPUs (Intel Xeon).", "Together these used 15 vCPU-minutes."]}}